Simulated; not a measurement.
{"step": "Ru(C2H5)* + H* → Ru* + C2H6*", "face": "Ru(0001)", "about": "Part of a network of reactions for the thermal atomic layer deposition of Ru on itself. The slab was cut from the crystal at rev-vdW-DF2's lattice (a = 2.711, c = 4.276 Å), and is 6.4 Å thick, with its lowest 50% of atoms held. In rev-vdW-DF2's tests of this slab with Cl, CO and an adatom, a finer k-mesh than the energies' moved an energy of adsorption by up to 0.01 eV (0.5%), a wider cell (where the site was the same) by 0.01 eV (0.6%), and more held layers by 0.07 eV (3.3%), where the percentages are of those energies' mean size.", "method": "Plane-wave PAW DFT in our DFT code. rev-vdW-DF2 made the structures and vibrations, from starts that learned potentials proposed, and r²SCAN+rVV10, optB88-vdW and RPBE are single points on those structures. optB88-vdW is close kin to rev-vdW-DF2, so their agreement shows little, and RPBE has no dispersion, so it binds large fragments too weakly. A star marks what is adsorbed. Each fragment is alone in its cell on a clean face, where a film that grows is crowded and rough. Energies are electronic, with no zero-point energy unless they say so. The slab is Ru64, with its lowest 32 atoms held, in a cell of 1.02 nm² by 25 Å, with a dipole correction. Its k-mesh is 2×2 shifted for structures and 3×3 shifted for energies, which are extrapolated from a Gaussian smearing of 0.2 eV. Each energy had a search for lower electronic states. rev-vdW-DF2's also tested for a magnet, and the other methods have spin only where it found one. Wavenumbers are with the slab held still, so by the reduced mass the stretch of a bond to one of its atoms is too low, by up to about half where that atom is much the lighter. Reactants and products are each at their lowest found, and apart, from runs that aren't among those timed here. Atoms count as bonded within 1.22 times the sum of their covalent radii plus 0.1 Å, and hollows of different stacking aren't told apart.", "search": "The learned potential PET-MAD began 18 scans and 40 guesses with the bonds half made, and refined the lowest, which it also tried at 24 other places. Another learned potential climbed from 32 copies of the lowest tops. DFT tried 3 of the lowest paths, and a lower one may exist. Moves between sites and conformers are taken to be faster than the step. One calculator jumped between all these structures, which is the likely cause of any warning on its trajectory's energy.", "known_errors": ["Against 15 barriers of small molecules on Ru, Rh, Ir and NiAl, derived from measurements (three are those of functionals that match molecular beams, one of them RPBE), the mean absolute error was 0.41 eV (46% of the mean size) in rev-vdW-DF2, 0.50 (55%) in r²SCAN+rVV10, 0.35 (39%) in optB88-vdW and 0.16 (18%) in RPBE. On average rev-vdW-DF2 put the 7 from the gas 0.56 eV (77%) too low, the 5 splittings on the surface 0.29 eV (31%) too low and the 3 recombinations 0.28 eV (22%) too high. In rev-vdW-DF2, 29 differences between them of over 0.2 eV (0.87 on average) were 58% off, and 86% had the right sign. So rev-vdW-DF2 missed our pass mark (0.2 eV and 25%, with differences under 50% off and 85% right in sign). RPBE met it. Trends between faces are barely tested. No measured case had a halogen, a precursor or a large ligand, or was on Mo or a silicide.", "In all 26 whole reactions that were checked against tabulated enthalpies (of metal halides, carbonyls and RuO₄), all four methods put the way from the gaseous precursor to the film too far uphill, by a mean 1.6 to 1.9 eV a molecule (47% to 57% of the mean size). Their spread doesn't show this error, and how it's shared among the steps is unknown.", "A random 162 steps were searched again on PET-MAD alone, about three times as hard and from another seed. In rev-vdW-DF2 its top was over 0.1 eV lower (about 14% of a typical barrier) in 24, and that much higher in 11. Only 10 of the lower ones were converged saddles that lead to the products, and those were at most 0.5 eV lower.", "As a test of the program alone, VASP made r²SCAN+rVV10 single points on the same structures for 1099 steps of smaller fragments without spin. Its barriers differed from our DFT code's by a mean 0.004 eV (0.6% of their mean size), and by at most 0.03."], "outcome": "On the lowest proposed path DFT couldn't converge this step's saddle, so the barrier is only an estimate, which may be too high or too low. The top is no stationary point: DFT relaxed it with its reacting coordinates held where PET-MAD's path was highest, and with springs on any other bond within the adsorbate that was about to part. ", "reaction_energy_eV": {"rev-vdW-DF2": 0.4, "r²SCAN+rVV10": 0.51, "optB88-vdW": 0.26, "RPBE": 0.33, "range": "0.25 eV, 67% of their mean size (0.25 eV without RPBE)", "signs": "agree"}, "in_rev-vdW-DF2": {"apart": {"Ru(C2H5)*": "Ru to 3 Ru", "H*": "H to 3 Ru", "Ru*": "Ru to 3 Ru", "C2H6*": "no bond to the slab"}, "at_the_top": {"bonds_to_the_slab_Å": {"Ru1–Ru(s)": [2.4, 2.42, 2.47]}, "own_bonds_Å": {"Ru1–C2": 2.18, "C2–H3": 1.1, "C2–H4": 1.11, "C2–C5": 1.52, "C5–H6": 1.1, "C5–H7": 1.1, "C5–H8": 1.11, "Ru1–H9": 1.68}, "bader_charge_e": 0.06, "bader_charges_e": {"Ru1": 0.12, "C2": -0.18, "H3": 0.04, "H4": 0.03, "C5": 0.01, "H6": 0.02, "H7": 0.02, "H8": -0.0, "H9": -0.0}, "work_function_eV": {"clean": 5.3, "with_it": 4.34}, "d_band_centre_of_the_bonded_atoms_when_clean_eV": -1.46, "largest_move_of_a_slab_atom_Å": 0.15, "wavenumbers_cm-1": "905i 40 46 80 90 105 155 180 212 408 577 712 889 946 988 1142 1197 1359 1394 1425 1433 1799 2894 2904 2941 3006 3023"}}, "run_times": ["a search for a fragment's poses with the learned potential PET-MAD (72 atoms): 236 s on 16 vCPUs (AMD EPYC).", "a search for a step's saddles with the learned potential PET-MAD (73 atoms): 1,415 s on 16 vCPUs (AMD EPYC).", "rev-vdW-DF2 search for a saddle and its ends in our DFT code, with the learned potential PET-MAD choosing the steps (73 atoms): 1,898 s on 16 vCPUs (AMD EPYC).", "rev-vdW-DF2 relaxation of a slab in our DFT code (64 atoms): 29 s on 16 vCPUs (AMD EPYC).", "rev-vdW-DF2 single point on a slab in our DFT code, with a search for lower electronic states, 3 runs (64 to 73 atoms): 18 to 319 s each on 16 vCPUs (AMD EPYC).", "r²SCAN+rVV10 single point on a slab in our DFT code, with a search for lower electronic states, 2 runs (64 to 73 atoms): 115 to 129 s each on 16 vCPUs (AMD EPYC).", "optB88-vdW single point on a slab in our DFT code, with a search for lower electronic states, 2 runs (64 to 73 atoms): 35 to 49 s each on 16 vCPUs (AMD EPYC).", "RPBE single point on a slab in our DFT code, with a search for lower electronic states, 2 runs (64 to 73 atoms): 31 to 42 s each on 16 vCPUs (AMD EPYC).", "searches for saddles and their ends with a learned potential, and not DFT (73 atoms): 23 s on one shared H100.", "rev-vdW-DF2 force constants of an adsorbate by finite differences in our DFT code, 2 runs (73 atoms): 283 to 386 s each on 16 vCPUs (AMD EPYC)."]}